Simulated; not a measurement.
{"material": "amorphous SiO₂/largely crystalline HfO₂ with an oxide layer of 50% Ce and 50% Ga", "family": "dipole layers between amorphous silica and largely crystalline hafnia", "design": {"dopant": "Ce", "codopant": "Ga", "share": 50}, "added_cations_1e14_per_cm2": {"Ce": 3.63, "Ga": 3.63}, "method": "Learned potentials made this structure. NEP89 quenched the two films, and PET-MAD relaxed them, and then, with every mass set to 25 u, melted the middle of the stack at 5000 K, held it at 3200 K for 4.5 ps, cooled it to 1400 K in 9 ps and then to 100 K, and relaxed it. r²SCAN at 500 eV (PAW, Γ point, dipole correction) then relaxed it for up to 12 steps, towards 0.12 eV/Å. Atoms tagged 0 stayed where the potentials put them, and those tagged 2 moved as one body. The undoped stacks' and crystalline oxides' values were calculated beforehand in the DFT code, with the same PAW files. A threshold shift is the vacuum step of a blank, which is the same stack with a layer of HfO₂, less this stack's.", "check_against_measurements": "This method missed its check: for six elements, differences between mean shifts were 0.32 V off, where 0.25 was allowed and predicting no change gives 0.44. That supports a large change's direction, and not its size. The other quantities are unchecked. No measured shift was compared for Ce. No measured shift was compared for Ga.", "limits": "There is no silicon channel, gate metal or fixed charge, and the layer was put at the interface by hand. The potentials have no explicit long-range electrostatics. PET-MAD's energies favour large dipoles more than r²SCAN's do, so it probably exaggerates differences between layers. The slab's free faces can set its gap. The melt's height is fixed by an assumed volume for each oxide, which the added thickness mostly repeats.", "note": "This is one small glass. Its step scatters from glass to glass by 0.6 to 1.2 V, depending on the layer, so only the mean of many is a prediction. A state's shares are as the DFT code divides it among the atoms, and another division would give other shares.", "zero_of_the_shifts": "The blank only adds HfO₂ to HfO₂, which should shift nothing, yet its vacuum step lies 0.26 ± 0.05 V from that of the stack with no layer, for an unknown cause. So the zero of these shifts is unsure by about that much, and those from the blank were mostly more negative than the measured ones. This layer's mean shift is negative from the blank and positive from the stack with no layer, so the calculation doesn't show which way it moves a threshold.", "threshold_shift_of_all_cells_V": {"mean": -0.253, "standard_error": 0.059, "cells": 126, "mean_from_the_stack_with_no_layer": 0.024}, "r2SCAN": {"vacuum_step_hafnia_less_silica_eV": -1.652, "slab_gap_eV": 1.029, "highest_filled_state_shares": {"Si": 0.02, "O": 0.92, "Hf": 0.02, "Ga": 0.0, "Ce": 0.03}, "lowest_empty_state_shares": {"Si": 0.0, "O": 0.04, "Hf": 0.0, "Ga": 0.0, "Ce": 0.95}, "threshold_shift_V": 0.69, "largest_force_left_eV_per_angstrom": 0.408, "dopants": {"Ce": {"effective_coordination_number": 4.51, "oxygen_bond_angstrom": 2.207, "share_of_its_oxygens_on_Si": 0.4, "share_of_its_oxygens_on_Hf": 0.65}, "Ga": {"effective_coordination_number": 4.18, "oxygen_bond_angstrom": 1.889, "share_of_its_oxygens_on_Si": 0.24, "share_of_its_oxygens_on_Hf": 0.76}}, "Si_O_Si_bridges": 40, "oxygens_on_one_Si": 16, "O_O_bonds": 0}, "structure_from_the_learned_potentials": {"cell_angstrom": [10.5, 10.5, 29.0], "elements": "Si O Si O O Si Si O Si O O O O Si O Si O O O O Si O Si O O Si Si Si O O O O Si O O Si O O O Si O O O Si O Si O O O O O O O Si Si O O O O O O O Si Si Si O Si O O Si O O Hf Hf Hf Hf Hf O O O Hf Hf O Hf Hf O O O O O O Hf O O O O O O Hf Hf O Hf O O O O O O Hf O O O Hf O Hf O Hf Hf O O O O O Hf O Hf O O O O O Hf Hf O Hf Hf O O O O O O O O Ga O Ce O Ce O O Ce O Ga Ga O O O O O O Ce Ga O O O", "tags": "1111001010010000000001011110000101010010101000101011001100011111111100112221222221112211211212121111121211121212221211212212121212211221211121221111111111111111111111", "positions_angstrom": [[7.006, 4.734, 9.088], [5.373, 2.678, 12.009], [0.739, 1.854, 11.225], [1.941, 1.944, 12.297], [0.617, 8.298, 5.732], [5.634, 7.336, 8.412], [5.076, 2.716, 13.609], [6.863, 6.361, 8.862], [0.482, 6.192, 16.485], [8.092, 10.269, 7.808], [0.619, 5.64, 5.867], [4.74, 7.939, 9.593], [3.835, 1.949, 5.241], [0.667, 4.243, 6.698], [4.625, 6.351, 7.586], [8.202, 0.136, 6.214], [4.425, 3.103, 7.483], [7.179, 9.641, 5.402], [0.771, 4.534, 8.296], [8.822, 2.155, 8.442], [4.677, 1.736, 8.321], [5.641, 4.188, 9.803], [8.435, 2.931, 7.075], [2.302, 9.033, 9.835], [1.162, 5.815, 17.948], [3.497, 8.24, 13.35], [4.588, 3.314, 10.731], [1.352, 7.004, 6.328], [7.817, 1.752, 6.091], [5.42, 7.312, 5.24], [9.778, 3.491, 6.375], [10.233, 9.372, 10.285], [3.579, 0.453, 5.884], [8.19, 3.063, 12.414], [2.006, 3.444, 6.265], [3.263, 7.76, 10.246], [9.753, 10.49, 5.733], [1.272, 7.04, 7.961], [2.56, 6.325, 9.896], [5.799, 8.831, 5.806], [3.544, 4.961, 16.554], [2.869, 7.014, 5.779], [0.015, 3.345, 11.141], [7.788, 0.97, 8.856], [6.238, 1.427, 8.645], [0.658, 9.84, 6.229], [8.229, 4.349, 10.071], [2.009, 0.063, 5.675], [1.273, 5.962, 12.763], [0.725, 9.852, 7.838], [8.049, 0.432, 10.354], [3.359, 4.157, 11.368], [3.978, 0.544, 7.462], [3.627, 3.347, 6.087], [9.018, 4.05, 11.453], [1.161, 1.043, 9.85], [5.976, 8.555, 7.399], [4.214, 4.76, 5.488], [7.401, 4.099, 7.598], [2.231, 9.271, 13.42], [8.836, 3.25, 15.032], [4.052, 2.084, 9.78], [8.007, 2.418, 13.897], [1.134, 5.952, 9.137], [9.207, 10.254, 11.268], [3.622, 7.83, 11.799], [1.028, 9.951, 9.426], [6.461, 2.55, 14.4], [4.566, 9.791, 5.324], [4.319, 6.324, 5.984], [10.158, 0.877, 11.916], [10.467, 6.32, 10.162], [6.9, 4.378, 22.228], [9.487, 2.624, 23.327], [4.237, 9.627, 23.319], [0.157, 6.151, 19.702], [9.489, 9.624, 23.324], [8.34, 0.878, 23.752], [5.491, 6.125, 21.744], [2.769, 6.126, 21.939], [1.653, 4.377, 22.231], [5.426, 9.801, 19.648], [4.157, 9.889, 18.104], [0.098, 2.704, 19.451], [9.486, 6.123, 23.326], [5.531, 4.38, 23.703], [1.272, 7.888, 20.106], [6.554, 4.316, 20.091], [0.28, 7.879, 23.693], [1.483, 0.866, 20.092], [7.61, 8.345, 15.975], [1.653, 7.878, 22.223], [4.114, 5.449, 19.31], [8.339, 4.377, 23.755], [9.566, 2.538, 17.45], [0.28, 4.373, 23.7], [0.211, 10.22, 15.1], [9.511, 0.971, 19.563], [7.866, 7.986, 18.09], [8.842, 9.741, 14.652], [6.371, 7.882, 19.953], [6.902, 7.872, 22.224], [6.733, 9.706, 18.1], [2.766, 2.629, 21.943], [7.889, 0.391, 16.064], [1.58, 2.633, 18.083], [6.937, 6.118, 18.171], [0.242, 2.619, 21.745], [2.22, 0.739, 14.09], [8.021, 6.123, 21.933], [4.054, 2.734, 18.35], [5.487, 2.635, 21.743], [6.903, 0.877, 22.225], [2.766, 9.628, 21.931], [8.182, 0.815, 17.932], [5.529, 0.879, 23.692], [5.57, 2.551, 19.639], [0.121, 9.59, 19.538], [8.34, 7.87, 23.752], [2.886, 10.382, 15.87], [8.016, 2.629, 21.938], [3.09, 7.881, 23.75], [6.865, 2.48, 18.014], [4.237, 2.629, 23.329], [4.201, 0.924, 20.06], [1.651, 0.877, 22.225], [1.393, 9.952, 18.023], [3.09, 0.876, 23.75], [1.449, 4.378, 20.099], [0.239, 9.628, 21.739], [5.531, 7.878, 23.696], [2.822, 0.946, 18.548], [2.838, 4.433, 18.296], [3.089, 4.38, 23.76], [4.238, 6.128, 23.329], [4.748, 5.863, 15.375], [5.489, 9.623, 21.736], [8.792, 9.195, 12.402], [1.32, 2.391, 14.825], [0.63, 4.855, 15.59], [0.246, 6.122, 21.746], [6.745, 0.859, 20.045], [0.28, 0.872, 23.699], [8.013, 9.624, 21.942], [5.755, 6.041, 19.74], [4.43, 4.171, 14.03], [5.196, 9.549, 16.014], [4.038, 1.551, 14.043], [7.925, 4.321, 17.504], [6.817, 5.502, 15.444], [9.264, 7.592, 19.52], [10.152, 7.199, 12.118], [9.079, 5.431, 12.291], [10.492, 3.068, 15.822], [1.37, 9.341, 16.273], [1.124, 7.571, 16.031], [8.327, 0.867, 13.666], [3.501, 6.79, 14.128], [9.447, 4.455, 19.262], [9.318, 7.554, 14.18], [9.315, 6.326, 16.817], [2.239, 4.3, 13.202], [8.148, 6.706, 15.241], [9.291, 9.507, 17.966], [4.797, 9.02, 13.994], [4.939, 7.62, 16.426]]}, "structure_after_r2SCAN": {"cell_angstrom": [10.5, 10.5, 29.0], "elements": "Si O Si O O Si Si O Si O O O O Si O Si O O O O Si O Si O O Si Si Si O O O O Si O O Si O O O Si O O O Si O Si O O O O O O O Si Si O O O O O O O Si Si Si O Si O O Si O O Hf Hf Hf Hf Hf O O O Hf Hf O Hf Hf O O O O O O Hf O O O O O O Hf Hf O Hf O O O O O O Hf O O O Hf O Hf O Hf Hf O O O O O Hf O Hf O O O O O Hf Hf O Hf Hf O O O O O O O O Ga O Ce O Ce O O Ce O Ga Ga O O O O O O Ce Ga O O O", "tags": "1111001010010000000001011110000101010010101000101011001100011111111100112221222221112211211212121111121211121212221211212212121212211221211121221111111111111111111111", "positions_angstrom": [[7.018, 4.728, 9.09], [5.393, 2.622, 11.969], [0.78, 1.787, 11.223], [2.043, 1.844, 12.22], [0.617, 8.298, 5.732], [5.634, 7.336, 8.412], [5.103, 2.57, 13.562], [6.863, 6.361, 8.862], [0.507, 5.881, 16.309], [8.092, 10.269, 7.808], [0.619, 5.64, 5.867], [4.733, 7.92, 9.604], [3.835, 1.949, 5.241], [0.667, 4.243, 6.698], [4.625, 6.351, 7.586], [8.202, 0.136, 6.214], [4.425, 3.103, 7.483], [7.179, 9.641, 5.402], [0.771, 4.534, 8.296], [8.822, 2.155, 8.442], [4.677, 1.736, 8.321], [5.656, 4.175, 9.802], [8.435, 2.931, 7.075], [2.291, 9.008, 9.814], [1.19, 5.506, 17.77], [3.493, 8.037, 13.374], [4.604, 3.294, 10.714], [1.352, 7.004, 6.328], [7.817, 1.752, 6.091], [5.42, 7.312, 5.24], [9.778, 3.491, 6.375], [10.227, 9.335, 10.269], [3.579, 0.453, 5.884], [8.222, 2.944, 12.375], [2.006, 3.444, 6.265], [3.246, 7.743, 10.231], [9.753, 10.49, 5.733], [1.272, 7.04, 7.961], [2.544, 6.304, 9.896], [5.799, 8.831, 5.806], [3.615, 4.787, 16.545], [2.869, 7.014, 5.779], [0.051, 3.278, 11.148], [7.788, 0.97, 8.856], [6.238, 1.427, 8.645], [0.658, 9.84, 6.229], [8.241, 4.324, 10.076], [2.009, 0.063, 5.675], [1.282, 5.955, 12.715], [0.725, 9.852, 7.838], [8.072, 0.439, 10.355], [3.397, 4.149, 11.36], [3.978, 0.544, 7.462], [3.627, 3.347, 6.087], [9.042, 3.969, 11.442], [1.152, 1.003, 9.829], [5.976, 8.555, 7.399], [4.214, 4.76, 5.488], [7.401, 4.099, 7.598], [2.229, 9.032, 13.69], [8.895, 3.133, 15.024], [4.044, 2.072, 9.773], [8.039, 2.335, 13.87], [1.132, 5.94, 9.118], [9.217, 10.227, 11.258], [3.524, 7.849, 11.792], [1.019, 9.922, 9.413], [6.495, 2.509, 14.357], [4.566, 9.791, 5.324], [4.319, 6.324, 5.984], [10.211, 0.8, 11.936], [10.438, 6.277, 10.12], [6.822, 4.0, 21.989], [9.409, 2.247, 23.088], [4.159, 9.25, 23.081], [0.094, 5.782, 19.474], [9.411, 9.247, 23.085], [8.262, 0.501, 23.513], [5.413, 5.748, 21.505], [2.691, 5.749, 21.7], [1.575, 4.0, 21.992], [5.253, 9.486, 19.465], [4.03, 9.441, 17.898], [-0.007, 2.276, 19.261], [9.408, 5.746, 23.087], [5.453, 4.003, 23.464], [1.203, 7.508, 19.885], [6.69, 3.911, 19.892], [0.202, 7.502, 23.454], [1.35, 0.549, 19.788], [7.564, 8.014, 15.873], [1.575, 7.501, 21.984], [4.286, 4.332, 19.31], [8.261, 4.0, 23.516], [9.385, 2.053, 17.298], [0.202, 3.996, 23.462], [-0.053, 9.907, 15.109], [9.341, 0.602, 19.453], [7.727, 7.616, 17.949], [8.662, 9.512, 14.559], [6.238, 7.442, 19.721], [6.824, 7.495, 21.986], [6.608, 9.316, 18.017], [2.688, 2.252, 21.704], [7.406, 0.01, 15.962], [1.372, 2.32, 17.716], [6.83, 5.707, 17.928], [0.164, 2.242, 21.506], [2.343, 0.623, 14.006], [7.943, 5.746, 21.694], [3.876, 2.217, 17.882], [5.41, 2.258, 21.505], [6.826, 0.5, 21.986], [2.688, 9.251, 21.693], [7.96, 0.468, 17.9], [5.451, 0.502, 23.453], [5.317, 2.335, 19.36], [-0.003, 9.209, 19.307], [8.262, 7.493, 23.513], [2.659, 10.455, 15.928], [7.938, 2.252, 21.699], [3.012, 7.504, 23.511], [6.685, 2.202, 17.798], [4.159, 2.252, 23.09], [4.058, 0.612, 19.765], [1.573, 0.5, 21.986], [1.244, 9.464, 17.808], [3.012, 0.498, 23.512], [1.376, 3.977, 19.851], [0.161, 9.251, 21.5], [5.453, 7.5, 23.457], [2.689, 0.51, 18.154], [2.744, 3.946, 18.071], [3.011, 4.003, 23.521], [4.16, 5.751, 23.09], [4.792, 5.654, 15.309], [5.411, 9.246, 21.498], [8.74, 9.146, 12.346], [1.292, 2.123, 14.674], [0.722, 4.525, 15.45], [0.168, 5.745, 21.507], [6.589, 0.584, 19.774], [0.202, 0.495, 23.46], [7.935, 9.247, 21.704], [5.737, 5.549, 19.55], [4.313, 3.924, 14.033], [5.336, 9.342, 15.956], [4.196, 1.286, 13.97], [7.892, 3.927, 17.278], [6.81, 5.231, 15.223], [9.195, 7.22, 19.304], [10.125, 7.142, 12.048], [9.124, 5.314, 12.324], [10.559, 2.716, 15.836], [1.303, 9.046, 15.978], [1.138, 7.24, 15.794], [8.363, 0.784, 13.742], [3.542, 6.524, 14.0], [9.411, 4.086, 18.963], [9.195, 7.412, 14.034], [9.335, 5.975, 16.612], [2.194, 4.254, 13.144], [8.158, 6.406, 15.091], [9.086, 9.205, 17.823], [4.816, 8.804, 13.942], [5.008, 7.358, 16.328]]}, "run_times": ["melt and quench of 2 cells with the learned potential PET-MAD, 64 runs (166 atoms): 2,570 to 5,156 s each on 4 vCPUs (AMD EPYC, Intel Xeon).", "r²SCAN relaxation, 128 runs (166 atoms): 388 to 4,850 s each on 16 vCPUs (AMD EPYC, Intel Xeon).", "HSE06 single point, 4 runs (166 atoms): 879 to 1,239 s each on 16 vCPUs (AMD EPYC, Intel Xeon)."]}